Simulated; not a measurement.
{"formula": "GaZrF5", "space_group": "P2_1/c", "property": "dielectric response", "method": {"name": "r²SCAN perturbation theory, at 0 K", "program": "dft", "known_error": "In our tests against measurements, in r²SCAN, electronic permittivities under 5, in transition metals' compounds, were typically 10% off (4 crystals), and static ones under 20 were 4% off (85, mostly measured at room temperature)."}, "notes": ["The indices and the reflectance, at normal incidence, hold well below the gap and above the vibrations, and the polarisability is by Clausius and Mossotti's relation. A single permittivity is a mean over directions, and the single index and the reflectance follow from the mean electronic permittivity. The principal indices are listed lowest first, and the birefringence is their spread.", "Tensors have x along a and y in the plane of a and b, and a Born tensor is that of the atom at its site's listed position, with a row for each direction of the field. An element's sites are numbered in the structure's order.", "The listed frequencies are harmonic, at Γ and transverse, with each degenerate set given once. Stability away from Γ wasn't calculated.", "The remaining notes are on the crystal's structure and ground state.", "The gap of a halide in r²SCAN is typically 25 to 35% too narrow, by our tests."], "caution": "The crystal's structure or ground state is in some doubt; see the notes after the results.", "values": {"static_permittivity": 17.1, "electronic_permittivity": 3.07, "ionic_permittivity": 14.0, "refractive_index": 1.75, "principal_refractive_indices": [1.717, 1.742, 1.797], "birefringence": 0.08, "reflectance_below_the_gap": 0.075, "electronic_polarisability_Å3_per_formula_unit": 9.75, "static_permittivity_tensor": [[18.5, 0, -1.8], [0, 19.2, 0], [-1.8, 0, 13.6]], "electronic_permittivity_tensor": [[3.08, 0, -0.14], [0, 3.03, 0], [-0.14, 0, 3.09]], "born_charges_e": [{"site": "Ga", "mean": 1.8, "tensor": [[2.06, 0.11, -0.16], [0.12, 2.06, -0.09], [-0.04, -0.18, 1.28]]}, {"site": "Zr", "mean": 5.2, "tensor": [[5.18, 0.13, -0.02], [-0.24, 5.27, 0.26], [-0.26, 0.1, 5.14]]}, {"site": "F1", "mean": -1.41, "tensor": [[-2.33, 0.79, 0.03], [0.88, -1.29, 0.02], [-0.08, 0.15, -0.61]]}, {"site": "F2", "mean": -1.55, "tensor": [[-2.13, 0.8, -0.25], [0.69, -1.44, -0.35], [0.09, -0.51, -1.07]]}, {"site": "F3", "mean": -1.3, "tensor": [[-1.04, -0.13, -0.14], [-0.22, -1.31, 0.61], [-0.3, 0.41, -1.53]]}, {"site": "F4", "mean": -1.38, "tensor": [[-0.82, -0.24, 0.06], [-0.14, -2.33, 0.6], [0.1, 0.68, -0.98]]}, {"site": "F5", "mean": -1.36, "tensor": [[-0.92, -0.25, 0.48], [-0.2, -0.96, 0.49], [0.5, 0.6, -2.22]]}], "infrared_active_frequencies_cm-1": [44, 49, 64, 66, 85, 88, 99, 121, 129, 135, 146, 164, 178, 179, 188, 210, 211, 213, 246, 249, 251, 267, 278, 284, 294, 305, 309, 341, 349, 368, 370, 418, 420, 429, 434, 451, 457, 574, 578], "permittivity_that_each_adds": [1.29, 1.36, 0.11, 0.65, 0.26, 3.38, 0.43, 0.0, 0.09, 0.3, 0.71, 0.22, 0.61, 0.04, 0.44, 0.11, 1.5, 0.58, 0.0, 0.0, 0.01, 0.0, 0.21, 0.08, 0.06, 0.1, 0.02, 0.01, 0.0, 0.09, 0.09, 0.64, 0.0, 0.0, 0.08, 0.27, 0.27, 0.0, 0.01], "other_optical_frequencies_cm-1": [36, 48, 57, 63, 69, 76, 82, 94, 98, 104, 143, 160, 161, 172, 186, 188, 190, 198, 208, 226, 231, 233, 244, 250, 272, 288, 291, 304, 320, 366, 377, 386, 398, 407, 413, 415, 445, 445, 459, 469, 484, 616], "highest_polar_longitudinal_frequency_cm-1": 593}, "structure": {"cell": {"a": 6.698, "b": 8.001, "c": 7.87, "beta": 108.39}, "sites": [["Ga", "4e", 0.0295, 0.0984, 0.3353], ["Zr", "4e", 0.4911, 0.6607, 0.6622], ["F", "4e", 0.1843, 0.7084, 0.6405], ["F", "4e", 0.2017, 0.2236, 0.715], ["F", "4e", 0.3118, -0.002, 0.9516], ["F", "4e", 0.4816, 0.5632, 0.2054], ["F", "4e", 0.4983, 0.213, 0.5628]], "relaxed_in": "r²SCAN", "starting_structure": "a guess, made by putting other elements into another crystal's structure, and relaxing or resizing it with learned potentials"}, "ground_state": {"method": "r²SCAN", "program": "dft", "energy_above_hull_meV_per_atom": 90, "magnetic_order": "none"}, "notes_on_the_results": {"notes": ["Of the 14.0 that the ions add to the mean permittivity, 3.38 comes from the vibration at 88 cm⁻¹ (kinetic energy 63% Ga and 34% F), 1.50 from that at 211 cm⁻¹ (68% F and 32% Zr) and 1.36 from that at 49 cm⁻¹ (71% Ga, 15% Zr and 14% F). The lowest vibration that adds 0.1 or more is at 44 cm⁻¹ (83% Ga and 17% F), and adds 1.29. The polar vibrations' mean frequency, weighted by what each adds and taken over inverse squares, is 82 cm⁻¹.", "The lowest optical vibration's kinetic energy is 55% F, 27% Ga and 18% Zr, and the highest one's 99% F.", "The structure's symmetry forbids piezoelectricity.", "The remaining notes are on the crystal's structure and ground state.", "The crystal's relaxation moved far from the starting structure."]}, "run_times": {"this_property": ["r²SCAN DFPT Γ-point phonons, permittivity and Born charges with their ground state (28 atoms, 24 k-points, further k-points of its own for the field's response): 1.9 min on 16 vCPUs (Intel Xeon)."]}}